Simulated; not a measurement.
{"formula": "Nb2VRu3", "space_group": "P4/mmm", "property": "optical response and colour of a metal", "method": {"name": "r²SCAN", "program": "dft", "known_error": "In our tests on 21 metals, its reflectance near 633 nm missed the measured one by 4 percentage points in the median, but by 19 to 28 in copper, TiN and AuAl₂, and in an earlier test by 38 in VN."}, "notes": ["The spectrum is that of independent particles, without local fields or spin–orbit coupling. The free electrons' damping isn't calculated, but taken as 0.1 eV. The transitions between bands are smeared by 0.1 eV, and their lifetimes, which would smooth peaks and dips, are left out.", "A reflectance is a flat surface's at normal incidence, and the colour is that of its mirror reflection in daylight. They and ε are means over polarisations. The film is free-standing and has that mean ε, and the sunlight is AM1.5G. The sphere is far smaller than the wavelength, and a value for a range is a mean over photon energy.", "The lowest plasmon is taken as the first energy at which ε₁ rises through zero with an ε₂ under 2, or under 5 if that zero is sharp. The strongest peak of energy loss can lie far higher. Over 8 eV ε₁ often grazes zero, so the plasmon can be many eV wide, and another zero could have counted. Its energy hasn't been tested against measurement."], "values": {"unscreened_plasma_energy_of_free_electrons_eV": 4.82, "least_unscreened_plasma_energy_over_polarisations_eV": 3.45, "polarisation_of_plasmon_and_onset": "across c", "lowest_plasmon_eV": 10.49, "interband_onset_eV": null, "reflectance_percent": {"450 nm": 64, "550 nm": 61, "633 nm": 61, "650 nm": 61}, "permittivity_at_633_nm": {"ε1": 5.9, "ε2": 37}, "interband_ε2": {"0.5 eV": 132, "0.75 eV": 54, "1 eV": 32, "1.25 eV": 34, "1.5 eV": 32, "2 eV": 36, "3 eV": 30, "5 eV": 16}, "colour_CIELAB": {"L*": 83, "a*": 1, "b*": -2, "C*": 2}, "sunlight_absorbed_by_an_opaque_piece_percent": 35, "daylight_through_a_10_nm_film_percent": 11, "width_of_hyperbolic_range_eV": 0.0, "absorption_of_a_small_sphere_in_water_um2_per_um3": {"400 to 700 nm": 7.3, "700 to 1350 nm": 3.8}, "mean_interband_ε2_from_800_to_2500_nm": 47}, "structure": {"cell": {"a": 2.972, "c": 10.164}, "sites": [["Nb", "2g", 0, 0, 0.3268], ["V", "1a", 0, 0, 0], ["Ru", "1d", 0.5, 0.5, 0.5], ["Ru", "2h", 0.5, 0.5, 0.1419]], "relaxed_in": "r²SCAN", "starting_structure": "a calculated one from the Alexandria database"}, "ground_state": {"method": "r²SCAN", "program": "dft", "energy_above_hull_meV_per_atom": 57, "magnetic_order": "none"}, "notes_on_the_results": {"notes": ["The free electrons' plasma energy is 4.82 eV (5.4 across c and 3.5 along c). The plasmon is given for light polarised across c, where the crystal conducts best. That polarisation's ε₁ first rises through zero at 1.23 eV, but with an ε₂ of 33 that is too damped to count as a plasmon. The lowest zero that is sharp, or has little loss, is the plasmon at 10.49 eV.", "For light polarised across c, the ε₂ of the transitions between bands is already over 1 at 0.3 eV, the lowest energy that is looked at, so no onset is given. A clear window, in which it stays under 1 just above the plasmon, is looked for only where the plasmon lies under 5 eV.", "At 633 nm, depending on the polarisation, it reflects 63% across c and 58% along c, a contrast of 5 points.", "The absorption of a small sphere of it in water has no strong, clear peak between 0.5 and 5 eV, but rises to 29 μm² per μm³ by 5 eV. The sphere's plasmon needs ε₁ near −3.5 and a small ε₂.", "From 2.52 eV to 2.62 eV, ε₁ is negative for one polarisation and positive for another, and that is the widest of several such stretches. But to count as hyperbolic it has to be larger in size than ε₂ in both, and no such range is 0.05 eV wide. Within that stretch it comes nearest at 2.56 eV, where ε is −1.9 + 38i across c and 2.0 + 37i along c."]}, "run_times": {"this_property": ["r²SCAN single point with independent-particle optics (6 atoms, 600 k-points, 300-point k-mesh for the optics, 103 bands, k·p interpolation between the k-points): 52 s on 4 vCPUs (Intel Xeon)."]}}